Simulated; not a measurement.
{"formula": "TlMnScBr6", "space_group": "P-31c", "property": "refractive index and optical absorption", "method": {"name": "r²SCAN+U+rVV10 by independent particles, moved to HSE06's gap, without excitons, local fields, phonons or spin–orbit coupling", "program": "dft", "known_error": "We have no test on magnets, and in our tests on 54 other crystals with direct gaps over 1.2 eV, it missed the refractive index measured below the gap by 3% on average."}, "notes": ["In a magnet one shift for all transitions is crude, and those within an ion's own shell, which colour many such crystals, are missing. If p, d or f levels of Tl form a band edge, spin–orbit coupling mixes them, which can brighten a weak or forbidden transition, though not one that parity forbids.", "Spin–orbit coupling, which is left out, narrows the band gap by an estimated 0.07 eV, and may move the onsets by as much.", "The onsets share the error of HSE06's gap. In our tests on 44 magnetic insulators of 3d metals, HSE06 missed the measured gap, mostly an edge of absorption, by 0.7 eV on average, and was usually too wide.", "Coordinates of k are in the reciprocal axes of the conventional cell.", "The remaining notes are on the crystal's structure and ground state.", "In our tests on five chlorides and bromides, the gap in r²SCAN with a U was up to 1.5 eV too narrow.", "r²SCAN+U+rVV10 can choose the wrong magnetic order, or give one to a crystal that really has none."], "caution": "The crystal's structure or ground state is in some doubt; see the notes after the results.", "values": {"refractive_index_at_long_wavelengths": 1.96, "electronic_permittivity": 3.84, "refractive_index_at_589_nm": 2.03, "birefringence_at_long_wavelengths": 0.003, "birefringence_at_589_nm": 0.005, "abbe_number": 19, "onset_of_direct_absorption_at_1_per_μm_eV": 3.77, "onset_above_band_gap_eV": 0.1, "onset_of_direct_absorption_at_10_per_μm_eV": 3.98, "direct_absorption_at_589_nm_per_μm": 0, "efficiency_of_an_ideal_solar_cell_0.5_μm_thick_by_direct_absorption_percent": 0.3}, "structure": {"cell": {"a": 6.921, "c": 14.003}, "sites": [["Tl", "2b", 0, 0, 0], ["Mn", "2c", "1/3", "2/3", 0.25], ["Sc", "2d", "2/3", "1/3", 0.25], ["Br", "12i", 0.0039, 0.3763, 0.6397]], "relaxed_in": "r²SCAN+U+rVV10 (U = 1.7 eV on Mn)", "starting_structure": "a calculated one from the Alexandria database"}, "ground_state": {"method": "r²SCAN+U+rVV10", "program": "dft", "energy_above_hull_meV_per_atom": 34, "magnetic_order": "antiferromagnetic", "kind_of_order_is_decided_in_this_method": false}, "notes_on_the_results": {"notes": ["Every transition is moved up by 0.85 eV, which makes the least direct gap 3.76 eV, as in HSE06. The band gap in HSE06 is 3.67 eV, and without phonons nothing is absorbed between the two.", "The transition across r²SCAN+U+rVV10's least direct gap, at a point near k = (0.33, 0.33, 0.32), is weak: its Kane energy 2|p|²/m is 0.28 eV, as a mean over polarisations (0.42 across c and 0.00 along c). That is summed over the 2 transitions within about 0.03 eV of the lowest. The first transition at that point whose mean Kane energy is 1 eV or more lies 1.04 eV higher.", "The polarisations' onsets lie close together: their spread, from where one reaches 1 per μm to where all do, is 0.03 eV.", "Up to 11 eV, the mean ε₂, smoothed by 0.1 eV, has peaks of 0.96 at 4.0 eV, 3.2 at 4.9 eV, 5.3 at 6.2 eV and 5.4 at 6.7 eV.", "The remaining notes are on the crystal's structure and ground state.", "The magnetic order is undecided, since the lowest states are too close to rank with confidence.", "The gap depends on the order: in r²SCAN+U+rVV10 and on the same k-points, another state, with a net moment of 5.0 μB per formula unit, has a gap that is 0.17 eV narrower."]}, "run_times": {"this_property": ["HSE06 single point with band energies (18 atoms, 18 k-points, bands at 3 k-points, spin-polarised): 2.2 min on 16 vCPUs (Intel Xeon).", "r²SCAN+U+rVV10 single point with independent-particle optics (18 atoms, 75 k-points, 202 bands, k·p interpolation between the k-points, spin-polarised): 2.6 min on 16 vCPUs (Intel Xeon).", "r²SCAN+U+rVV10 single point with independent-particle optics (18 atoms, 75 k-points, 1 k-point for the optics, 62 empty bands, spin-polarised): 75 s on 16 vCPUs (Intel Xeon).", "Together these used 98 vCPU-minutes."]}}